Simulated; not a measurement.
{"formula": "InMoF6", "space_group": "C2/m", "property": "magnetic ground state among collinear orders", "method": {"name": "r²SCAN+U+rVV10 (U = 2.7 eV on Mo)", "program": "dft", "known_error": "On oxides and halides with a U in our tests, it told rightly whether a magnet has a net moment or is an antiferromagnet in 158 of 184, missed measured ordered moments by 0.3 μB on average, and gave an order to 10 of 11 that really have none. Its competing phases and elements may have used any of our builds. Put on one zero, their energies agreed within 0.13 meV per atom in nine of ten, but about one magnetic run in fifty ended in another state."}, "notes": ["The moments are spins alone, and a site's is that within a sphere whose radius is about 0.4 of its atom's shortest bond. That holds only a third to three quarters of a 4d or 5d ion's spin.", "A label such as F1 counts that element's sites, in the structure's order."], "caution": "Some of these results are doubtful; see the notes after them.", "values": {"magnetic_order": "antiferromagnetic", "kind_of_order_is_decided_in_this_method": false, "net_moment_μB_per_formula_unit": 0.0, "site_moments_μB": {"Mo": [1.74, -1.74], "F1": [0.03, -0.03]}, "list_of_orders": [{"order": "the ground state's order (spins opposed in all of the Mo–Mo pairs at 4.83 Å and none at 5.26 Å)", "energy_meV_per_magnetic_atom": -0.4}, {"order": "spins opposed in all of the Mo–Mo pairs at 4.83 Å and half at 5.26 Å", "energy_meV_per_magnetic_atom": -0.2}, {"order": "parallel spins", "energy_meV_per_magnetic_atom": 0}, {"order": "spins opposed in half of the Mo–Mo pairs at 4.83 Å and half at 5.26 Å", "energy_meV_per_magnetic_atom": 0.1}]}, "structure": {"cell": {"a": 5.263, "b": 8.11, "c": 5.265, "beta": 102.27}, "sites": [["In", "2a", 0, 0, 0], ["Mo", "2d", 0, 0.5, 0.5], ["F", "4i", 0.2367, 0, 0.7359], ["F", "8j", 0.2407, 0.3423, 0.7554]], "relaxed_in": "r²SCAN+U+rVV10 (U = 2.7 eV on Mo)", "starting_structure": "a calculated one from the Alexandria database"}, "ground_state": {"method": "r²SCAN+U+rVV10", "program": "dft", "energy_above_hull_meV_per_atom": 64}, "notes_on_the_results": {"notes": ["By their coarse meshes of k-points, the list's energies can be several meV off.", "The lowest orders that were compared lie within 1 meV per magnetic atom of each other, so in this method the crystal would order only below about 10 K, if at all, unless other pairs of spins couple more strongly.", "Another structure of this formula, one from Alexandria in space group Fm-3m, lies 9 meV per atom below the crystal.", "The magnetic order is undecided, since the lowest states are too close to rank with confidence. One of them has a net moment of 3.0 μB per formula unit, and the values are for another. Spins are opposed in all of the Mo–Mo pairs at 4.83 Å and in none at 5.26 Å. The spins form alternating (010) layers, 4.1 Å apart.", "This is the lowest state found from 11 collinear starts. The list's distances and energies, per Mo, are from rougher runs with fewer k-points, on the structure relaxed from parallel spins. With the full k-points, and relaxed only where that promised a gain, this state lies 0.4 meV per Mo below parallel spins. Relaxing this order promised next to no gain, so its structure is the one to which the parallel start relaxed. In the rougher runs, an opposed order at −0.2 meV per Mo has a gap in r²SCAN+U+rVV10 that is 0.06 eV wider than parallel spins'. The list leaves out further states, from +0.3 up.", "The gap in r²SCAN+U+rVV10 may be too narrow, but a U on Mo or W can also open a gap in a crystal that is really a metal."]}}